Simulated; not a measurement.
{"material": "amorphous Ho₂O₃ on 4H-SiC", "family": "amorphous insulators on GaN and silicon carbide", "design": {"channel": "4H-SiC", "host": "Ho", "guest": null, "share": 0.5, "nitrogen": 0}, "what": "one cell of amorphous Ho₂O₃", "formula": "Ho38O57", "method": "Quenched from the melt with the learned potential PET-MAD, which also gave the vibrations, and relaxed with its cell in r²SCAN (our DFT code). The gap with vibrations is from one snapshot, so its difference from the gap at rest is noisy. A gap is at Γ. It passes over one filled level for every 20 anions, and up to as many empty ones that are spread over fewer than ten atoms. The optical permittivity is from r²SCAN in VASP.", "check_against_measurements": {"summary": "Barriers for holes were compared with 18 photoemission values from three groups, mostly of simple oxides on GaN. A change of insulator within one group's values was 0.63 eV off, against 1.03 eV for predicting no change, but among the metal oxides alone it was hardly better than predicting no change. Barriers for electrons failed the same check (1.6 eV off, no better than no change), and oxynitrides, the interface's own dipole and the other properties are unchecked.", "properties": {"barrier for holes": {"bar": "missed, with an error in a change of 0.63 eV, where 0.5 was allowed and predicting no change gives 1.03", "least_change_taken_as_resolved": "0.65 eV"}}, "failed": {"barrier for electrons": "an error in a change of 1.63 eV, against a bar of 0.50 and 1.60 for predicting no change"}}, "known_limit": "Against 12 measured cases on GaN and SiC, ten of this method's conduction edges were within about 0.8 eV, as often high as low. MgO's was about 3 eV too low, and that of an oxide of Al and Ti 1.5 eV too high. So a change in the barrier for electrons between insulators was no better than predicting none. Where our DFT code holds a lanthanide's 4f shell in the core, it uses pslibrary's PAW files with an added f projector. That projector was set by agreement with VASP, so a repeat in VASP isn't wholly independent.", "caveats": ["The learned potential treated Ho as Y. DFT has Ho with its 4f shell in the core, so the edges leave out any 4f levels.", "By our own rule, a cell is partly crystallised if its cations' strongest Bragg peak is over half a perfect crystal's. Glassy ones have 0.15 to 0.4 of it, and some lie between.", "The hybrid's gaps of these glasses can miss those of real films by about 2 eV either way. Silica's is 9.9 eV against a measured 8.9 (Afanas'ev and Stesmans, 2000), and MgO's barriers on GaN are 2.3 eV for holes and 0.1 for electrons, against a measured 1.2 and 2.8 (Supardan and colleagues, 2019)."], "quench_ps": 13.8, "partly_crystallised": false, "density_g_cm3": 8.247, "optical_permittivity_zz": 3.7, "gap_ev": {"r2scan": 3.681, "hse06": 4.67, "dielectric_dependent_pbe0": 5.577, "dielectric_dependent_pbe0_with_vibrations": 5.36}, "cations": {"Ho": {"anions_around": 5.895, "median_bond_angstrom": 2.256}}, "largest_force_left_ev_angstrom": 0.06, "structure_from_learned_potential": {"lattice_angstrom": [[11.424, 0.0, 0.0], [0.0, 11.424, 0.0], [0.0, 0.0, 11.424]], "sites_fractional": [["Ho", 0.3248, 0.9678, 0.6935], ["O", 0.7654, 0.6045, 0.744], ["Ho", 0.2036, 0.6713, 0.9986], ["Ho", 0.0115, 0.9835, 0.7105], ["O", 0.0431, 0.386, 0.5764], ["Ho", 0.3907, 0.7121, 0.5617], ["Ho", 0.4411, 0.9453, 0.0381], ["O", 0.7873, 0.7529, 0.216], ["O", 0.2678, 0.6606, 0.3967], ["Ho", 0.8723, 0.0383, 0.4445], ["O", 0.2631, 0.3429, 0.4832], ["O", 0.7391, 0.8813, 0.4745], ["O", 0.0637, 0.0243, 0.0513], ["Ho", 0.3823, 0.7526, 0.2578], ["O", 0.8929, 0.3264, 0.8444], ["Ho", 0.1761, 0.5116, 0.4771], ["O", 0.5837, 0.0805, 0.0078], ["Ho", 0.1171, 0.2063, 0.5028], ["O", 0.7262, 0.1113, 0.5474], ["O", 0.8272, 0.2965, 0.0896], ["O", 0.6588, 0.343, 0.7826], ["Ho", 0.8436, 0.7641, 0.5995], ["O", 0.286, 0.6957, 0.8261], ["Ho", 0.1224, 0.8091, 0.4191], ["Ho", 0.9321, 0.8883, 0.1053], ["Ho", 0.4811, 0.4889, 0.0841], ["O", 0.0803, 0.2461, 0.1462], ["Ho", 0.6726, 0.7103, 0.0689], ["O", 0.3876, 0.0673, 0.8506], ["O", 0.7453, 0.6213, 0.4911], ["O", 0.2593, 0.9109, 0.3197], ["Ho", 0.6152, 0.9683, 0.6138], ["O", 0.133, 0.2698, 0.9085], ["O", 0.0237, 0.7368, 0.0247], ["Ho", 0.5955, 0.7264, 0.7936], ["O", 0.5357, 0.1788, 0.3007], ["O", 0.0219, 0.1286, 0.3513], ["O", 0.5028, 0.9085, 0.215], ["Ho", 0.39, 0.3013, 0.3405], ["Ho", 0.8966, 0.496, 0.4962], ["O", 0.4883, 0.8026, 0.4259], ["O", 0.7239, 0.856, 0.7269], ["Ho", 0.7427, 0.4194, 0.9473], ["O", 0.9707, 0.7926, 0.745], ["O", 0.5858, 0.5755, 0.9418], ["Ho", 0.0556, 0.3852, 0.7746], ["O", 0.8234, 0.5725, 0.0365], ["O", 0.9519, 0.4682, 0.3212], ["Ho", 0.6746, 0.1737, 0.1446], ["O", 0.5042, 0.5956, 0.6773], ["O", 0.455, 0.0701, 0.5527], ["O", 0.2585, 0.5588, 0.6343], ["Ho", 0.3679, 0.5221, 0.793], ["O", 0.5116, 0.3497, 0.5051], ["O", 0.0183, 0.7988, 0.2615], ["O", 0.0273, 0.6435, 0.5293], ["O", 0.8158, 0.0506, 0.0725], ["Ho", 0.9051, 0.6745, 0.8837], ["O", 0.2826, 0.1484, 0.3551], ["Ho", 0.1673, 0.0667, 0.2195], ["O", 0.8882, 0.0743, 0.83], ["O", 0.2367, 0.8255, 0.5882], ["O", 0.3495, 0.3983, 0.1927], ["O", 0.5424, 0.6358, 0.2068], ["Ho", 0.5262, 0.2104, 0.8739], ["Ho", 0.6646, 0.7447, 0.361], ["O", 0.9812, 0.9008, 0.5286], ["Ho", 0.2126, 0.0922, 0.9277], ["Ho", 0.9338, 0.2879, 0.253], ["O", 0.5766, 0.8363, 0.9489], ["Ho", 0.6574, 0.2429, 0.4418], ["O", 0.6437, 0.0974, 0.7678], ["Ho", 0.1392, 0.7041, 0.7082], ["Ho", 0.9583, 0.6232, 0.1825], ["O", 0.1686, 0.9515, 0.8055], ["O", 0.0646, 0.5625, 0.8312], ["Ho", 0.6479, 0.4747, 0.6437], ["O", 0.9572, 0.1367, 0.5967], ["O", 0.4775, 0.8425, 0.6817], ["O", 0.3214, 0.5023, 0.978], ["O", 0.1175, 0.5371, 0.1235], ["O", 0.3073, 0.0816, 0.0908], ["O", 0.7731, 0.3594, 0.551], ["Ho", 0.7219, 0.976, 0.9062], ["O", 0.5874, 0.3305, 0.0361], ["O", 0.3266, 0.784, 0.082], ["O", 0.3984, 0.3303, 0.776], ["Ho", 0.9476, 0.178, 0.9886], ["Ho", 0.3789, 0.247, 0.6119], ["Ho", 0.7976, 0.2084, 0.7071], ["O", 0.8087, 0.8164, 0.9719], ["Ho", 0.4246, 0.0099, 0.3608], ["O", 0.7856, 0.1834, 0.3137], ["O", 0.2213, 0.1318, 0.6379], ["Ho", 0.1985, 0.3802, 0.0751]]}, "structure_after_r2scan": {"lattice_angstrom": [[11.389, -0.02, 0.036], [-0.02, 11.098, 0.098], [0.036, 0.098, 11.438]], "sites_fractional": [["Ho", 0.3257, 0.9669, 0.6957], ["O", 0.7655, 0.6038, 0.7471], ["Ho", 0.2041, 0.6707, 0.998], ["Ho", 0.0113, 0.9858, 0.7104], ["O", 0.0443, 0.3847, 0.576], ["Ho", 0.3926, 0.7128, 0.5623], ["Ho", 0.4405, 0.9459, 0.0365], ["O", 0.7883, 0.7543, 0.2163], ["O", 0.2704, 0.6608, 0.3999], ["Ho", 0.8723, 0.0406, 0.4467], ["O", 0.2649, 0.3433, 0.4846], ["O", 0.74, 0.8814, 0.4758], ["O", 0.0633, 0.0222, 0.0486], ["Ho", 0.3845, 0.7517, 0.2594], ["O", 0.8924, 0.3302, 0.8425], ["Ho", 0.177, 0.5134, 0.4855], ["O", 0.5852, 0.0805, 0.0066], ["Ho", 0.1175, 0.2061, 0.5013], ["O", 0.7253, 0.1142, 0.5472], ["O", 0.8242, 0.2976, 0.0881], ["O", 0.6572, 0.3439, 0.7823], ["Ho", 0.8438, 0.7635, 0.6024], ["O", 0.288, 0.7002, 0.827], ["Ho", 0.122, 0.8086, 0.4197], ["Ho", 0.9305, 0.8875, 0.1056], ["Ho", 0.4799, 0.4892, 0.0837], ["O", 0.0766, 0.2427, 0.1427], ["Ho", 0.6752, 0.709, 0.0705], ["O", 0.3876, 0.0603, 0.854], ["O", 0.7465, 0.6196, 0.4941], ["O", 0.2597, 0.9101, 0.3186], ["Ho", 0.6146, 0.969, 0.6135], ["O", 0.1302, 0.2662, 0.9063], ["O", 0.024, 0.7359, 0.0246], ["Ho", 0.5963, 0.7267, 0.7964], ["O", 0.535, 0.1808, 0.3026], ["O", 0.0223, 0.1285, 0.3505], ["O", 0.4999, 0.9126, 0.2144], ["Ho", 0.3905, 0.3049, 0.3423], ["Ho", 0.8998, 0.4947, 0.494], ["O", 0.4907, 0.8035, 0.4248], ["O", 0.7248, 0.8572, 0.7268], ["Ho", 0.7393, 0.4213, 0.9451], ["O", 0.9692, 0.7931, 0.7454], ["O", 0.5897, 0.5753, 0.9433], ["Ho", 0.0562, 0.3848, 0.7729], ["O", 0.8227, 0.5718, 0.0397], ["O", 0.9488, 0.4667, 0.3198], ["Ho", 0.6727, 0.1735, 0.1441], ["O", 0.5046, 0.5956, 0.6794], ["O", 0.452, 0.0711, 0.5531], ["O", 0.2576, 0.5591, 0.6402], ["Ho", 0.3677, 0.5219, 0.7935], ["O", 0.5129, 0.3551, 0.505], ["O", 0.0207, 0.7962, 0.2613], ["O", 0.0288, 0.6442, 0.5318], ["O", 0.815, 0.051, 0.071], ["Ho", 0.9076, 0.6724, 0.8858], ["O", 0.2801, 0.151, 0.3517], ["Ho", 0.1661, 0.0652, 0.2177], ["O", 0.8882, 0.0754, 0.8287], ["O", 0.2399, 0.8281, 0.5854], ["O", 0.3475, 0.397, 0.1912], ["O", 0.5433, 0.6327, 0.2078], ["Ho", 0.5253, 0.2103, 0.8726], ["Ho", 0.6677, 0.7449, 0.3629], ["O", 0.9829, 0.9011, 0.53], ["Ho", 0.2094, 0.0867, 0.9262], ["Ho", 0.9323, 0.2863, 0.249], ["O", 0.5777, 0.8362, 0.9505], ["Ho", 0.6583, 0.2472, 0.4399], ["O", 0.6406, 0.0973, 0.7653], ["Ho", 0.1415, 0.7113, 0.7118], ["Ho", 0.9591, 0.6202, 0.1805], ["O", 0.1672, 0.9428, 0.8041], ["O", 0.0676, 0.5632, 0.8323], ["Ho", 0.6511, 0.4787, 0.642], ["O", 0.9549, 0.1396, 0.5943], ["O", 0.4777, 0.8415, 0.6824], ["O", 0.3228, 0.5018, 0.9773], ["O", 0.1157, 0.5302, 0.1189], ["O", 0.3037, 0.085, 0.0876], ["O", 0.7746, 0.3591, 0.5522], ["Ho", 0.7222, 0.9774, 0.906], ["O", 0.5859, 0.3303, 0.0355], ["O", 0.3281, 0.7803, 0.0838], ["O", 0.394, 0.3269, 0.7769], ["Ho", 0.9465, 0.1807, 0.9871], ["Ho", 0.3797, 0.2492, 0.6113], ["Ho", 0.7959, 0.2107, 0.7052], ["O", 0.8105, 0.8159, 0.9709], ["Ho", 0.4228, 0.011, 0.3614], ["O", 0.7843, 0.1825, 0.3131], ["O", 0.2189, 0.1322, 0.6397], ["Ho", 0.2014, 0.3737, 0.0723]]}, "run_times": ["r²SCAN and HSE06 on the channel's crystal in our DFT code (8 atoms): 8 s on 16 vCPUs (Intel Xeon).", "melt, quench and vibrations of the glass with PET-MAD, 6 runs (95 atoms): 888 to 1,069 s each on 4 vCPUs (Intel Xeon).", "r²SCAN relaxation of the glass in our DFT code, 6 runs (95 atoms): 86 to 418 s each on 16 vCPUs (AMD EPYC).", "levels of the glass in our DFT code, once with HSE06 and twice with dielectric-dependent PBE0, 6 runs (95 atoms): 182 to 625 s each on 16 vCPUs (AMD EPYC, Intel Xeon).", "melt and quench of the insulator on the channel with PET-MAD, 10 runs (270 atoms): 905 to 1,355 s each on 16 vCPUs (AMD EPYC, Intel Xeon).", "r²SCAN relaxation of the stack in our DFT code, 10 runs (366 atoms): 257 to 642 s each on 16 vCPUs (AMD EPYC, Intel Xeon)."]}